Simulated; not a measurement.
{"formula": "LaBiCu2O2Se2", "space_group": "P4mm", "property": "point defect", "of": {"defect": "F on O's site"}, "method": {"name": "HSE06 supercell at one k-point, with the atoms held where r²SCAN left them after a search in PBEsol, and corrected for its size", "program": "VASP 6.6.1, with our DFT code for the band gap and the permittivities, and pydefect 0.10.1 for the correction"}, "notes": ["Only the nearest neighbours are listed, so longer bonds may be left out.", "A shallow level's depth isn't the hybrid's own, since the model takes its mass and permittivity from the study in r²SCAN.", "The remaining notes are on the crystal's structure and ground state.", "r²SCAN binds monovalent Cu in oxides too weakly against divalent Cu and the metal, by about 0.1 eV for each Cu atom in our test against measurement. So it makes Cu₂O unstable against CuO and Cu, though the real one is stable.", "The ground state's two gaps alone don't show whether spin–orbit coupling has inverted the bands.", "r²SCAN puts Cu's and Ag's filled d levels too high, so such a compound's gap is typically 0.6 to 1.1 eV too narrow, and can close.", "With spin–orbit coupling a gap in r²SCAN is usually too narrow, unless the bands are inverted, so it needn't be nearer the real one than the gap without."], "caution": "Some of these results are doubtful; see the notes after them.", "values": {"host_band_gap_eV": 1.01, "stable_charges": [1, 0], "transition_levels": [{"charges": "+1/0", "above_valence_band_eV": 1.01, "below_conduction_band_eV": 0.0, "kind": "shallow donor"}]}, "structure": {"cell": {"a": 3.994, "c": 8.902}, "sites": [["La", "1a", 0, 0, 0], ["Bi", "1b", 0.5, 0.5, 0.2795], ["Cu", "2c", 0.5, 0, 0.6483], ["O", "2c", 0.5, 0, 0.1498], ["Se", "1a", 0, 0, 0.4843], ["Se", "1b", 0.5, 0.5, 0.8223]], "relaxed_in": "r²SCAN", "starting_structure": "a calculated one from the Open Quantum Materials Database"}, "ground_state": {"method": "r²SCAN", "program": "our DFT code", "energy_above_hull_meV_per_atom": 8, "magnetic_order": "none"}, "notes_on_the_results": {"notes": ["Charges from +1 to −1 were calculated, in a supercell of 64 atoms whose images lie 11.3 Å apart. There, at one mean-value k-point, away from Γ, VASP relaxed eleven defect structures with PBEsol, and then, with r²SCAN, the best at each charge that the defect held. A relaxation stops, often at its first step in the second functional, once it is predicted to gain under 4 meV more in the first or 8 meV in the second, and that gain is counted. One that runs out of steps may have up to 50 meV left. The size correction (after Kumagai and Oba) uses a static permittivity of 23 to 63 by axis, from our DFT code's perturbation theory with r²SCAN. That functional gives this crystal a direct gap of only 0.48 eV, so the permittivity is a rough one, from a coarse k-mesh that avoids the points of high symmetry.", "VASP then ran HSE06 on two of the defect's structures and on the perfect cell, with the atoms held. Those are the states that were stable in r²SCAN or might become so, and the hybrid hasn't tested any other charge. The valence-band top is the perfect cell's highest level, moved by r²SCAN's step from its k-point to the true top, and the gap of 1.0 eV is HSE06's by our DFT code. These values leave out spin–orbit coupling, which narrows the ground state's gap by 0.22 eV.", "As the Fermi level rises through the gap, the defect's charge goes from +1 to 0. (+1/0) is shallow: no deeper state of its electron was found, and a hydrogen-like model with a calculated band mass of 0.2 free-electron masses binds it by under 0.01 eV. No negative state was found to be stable in the gap.", "Counting from the valence-band top, the study from r²SCAN's energies, in the same gap, has (+1/0) shallow, under 0.01 eV from the conduction-band bottom by a hydrogen-like model.", "At a charge of +1, it has 2 La at 2.41 Å, 2 Bi at 2.60 Å and 4 O at 2.79 Å, where O had 2 Bi at 2.31 Å, 2 La at 2.40 Å and 4 O at 2.82 Å.", "In HSE06 some of the charge is in a band at a charge of 0, so that state is left out.", "At a charge of −1 the extra electrons spread widely from each of the search's usual starting structures that settled in PBEsol, whose conduction band lies too low. So four distorted starting structures were relaxed again at a k-point where that band lies 0.81 eV higher. The lowest structure that kept those electrons localised was relaxed in r²SCAN at the usual k-point, and kept them there too.", "These further numbers aren't settled. A state at a charge of 0 isn't counted, since some of the charge is in a band. If it is counted, then by HSE06's own states, at +1 and 0, (+1/0) lies 0.49 eV inside the conduction band. The energy of so spread an electron depends on the cell. At its one k-point, the perfect crystal's lowest empty level lies 0.71 eV above the conduction-band bottom, and the electron gains up to 0.12 eV by exchange with itself."], "on_the_method": {"known_error": "Twenty donors' levels were 0.13 eV from measured ones on average, but the eight deeper than 0.1 eV were 0.3 off and the worst 1.2."}}, "run_times": {"this_property": ["Our DFT code, r²SCAN single point, 2 runs (8 atoms): 7 s (64 k-points) and 7 s (294 k-points) on 4 vCPUs (AMD EPYC).", "Our DFT code, HSE06 single point with band energies (8 atoms, 147 k-points, bands at 1 k-point): 56 s on 16 vCPUs (AMD EPYC).", "Our DFT code, r²SCAN single point with band energies (8 atoms, 128 k-points, bands at 4 k-points): 9 s on 4 vCPUs (AMD EPYC).", "Our DFT code, r²SCAN DFPT permittivity and Born charges with their ground state (8 atoms, 64 k-points): 4.7 min on 4 vCPUs (AMD EPYC).", "Our DFT code, r²SCAN DFPT Γ-point phonons with their ground state (8 atoms, 64 k-points): 21 min on 4 vCPUs (AMD EPYC).", "pydefect, finite-size charge corrections, 12 runs: 2 to 3 s each on 4 vCPUs, summing to 31 s.", "Its runs, timed or not, include those on the perfect crystal, and the semilocal search for the defect's structures."]}}